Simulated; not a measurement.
{"formula": "MnPd6Au2", "space_group": "P-1", "property": "relaxed structure and formation energy", "method": {"name": "r²SCAN", "program": "dft", "known_error": "On magnetic metals in our tests, it missed measured formation enthalpies by 0.08 eV per atom and volumes by 2% on average. Its competing phases and elements may have used any of our builds. Put on one zero, their energies agreed within 0.13 meV per atom in nine of ten, but about one magnetic run in fifty ended in another state."}, "notes": ["A learned potential took the relaxation's first steps, and DFT finished it. No distortion of lower symmetry was looked for, except any that an order of spins or orbitals brings, so the crystal may be unstable against one.", "The values with spin–orbit coupling rest on a further run, with no atom moved and the spins started along c. All the others leave it out.", "The hull is built from a list of measured and predicted phases of these elements, in the same method. Most of those were relaxed by a learned potential and then loosely by DFT, which in a few left the potential's cell as it was.", "In our tests the cohesive energies of 22 transition metals missed by 0.4 eV per atom on average, and a compound carries its elements' errors in proportion.", "The states at the Fermi level are averaged over about 0.1 eV.", "A label such as Pd1 counts that element's sites, in the structure's order.", "The formation energy is relative to antiferromagnetic δ-Mn (lower in r²SCAN than its usual form), fcc Pd (ferromagnetic in r²SCAN, unlike the real metal; the moments lower that metal by about 10 meV per Pd atom) and fcc Au.", "r²SCAN can give a metal moments that are too large, or that the real one lacks, and can choose the wrong order."], "structure": {"cell": {"a": 4.835, "b": 4.842, "c": 7.082, "alpha": 76.57, "beta": 83, "gamma": 59.98}, "sites": [["Mn", "1a", 0, 0, 0], ["Pd", "2i", -0.0001, 0.7812, 0.6714], ["Pd", "2i", 0.3326, 0.3327, 0.9997], ["Pd", "2i", 0.3337, 0.111, 0.6728], ["Au", "2i", 0.3308, 0.5536, 0.3295]], "relaxed_in": "r²SCAN", "before_relaxation": {"source": "a calculated one from the Alexandria database", "space_group": "P-1", "cell": {"a": 4.875, "b": 4.884, "c": 7.122, "alpha": 76.61, "beta": 83.24, "gamma": 60.13}, "sites": [["Mn", "1a", 0, 0, 0], ["Pd", "2i", 0.0013, 0.7798, 0.6721], ["Pd", "2i", 0.3323, 0.3327, 0.9995], ["Pd", "2i", 0.3351, 0.109, 0.6729], ["Au", "2i", 0.3282, 0.5563, 0.3294]]}}, "values": {"formation_energy_eV_per_atom": -0.203, "energy_above_hull_meV_per_atom": 18, "cohesive_energy_eV_per_atom": 4.06, "band_gap_eV": 0.0, "states_at_fermi_level_per_eV_per_atom": 0.63, "unenhanced_sommerfeld_coefficient_mJ_per_K2_per_mol_of_atoms": 1.48, "density_g_per_cm3": 12.93, "volume_Å3_per_atom": 15.51, "magnetic_order": "antiferromagnetic", "kind_of_order_is_decided_in_this_method": true, "net_moment_μB_per_formula_unit": 0.0, "formation_energy_with_spin_orbit_eV_per_atom": -0.209, "band_gap_with_spin_orbit_eV": 0.0, "states_at_fermi_level_with_spin_orbit_per_eV_per_atom": 0.63, "dimensions_of_bonding": 3, "is_polar": false, "nearest_neighbours_Å": {"Mn–Pd": 2.76, "Pd–Pd": 2.77, "Pd–Au": 2.78}, "neighbours": {"Mn": "10 Pd at 2.76 to 2.80 Å and 2 Au at 2.79 Å [cuboctahedron]", "Pd1": "1 Mn at 2.77 Å, 7 Pd at 2.77 to 2.89 Å and 4 Au (2 at 2.79, 1 at 2.80 and 1 at 2.86 Å) [anticuboctahedron]", "Pd2": "7 Pd at 2.77 to 2.81 Å, 2 Au at 2.78 and 2.79 Å and 3 Mn (2 at 2.79 and 1 at 2.80 Å) [cuboctahedron]", "Pd3": "1 Mn at 2.76 Å, 7 Pd at 2.77 to 2.89 Å and 4 Au at 2.78 to 2.84 Å [anticuboctahedron]", "Au": "10 Pd at 2.78 to 2.86 Å, 1 Mn at 2.79 Å and 1 Au at 2.88 Å [anticuboctahedron]"}, "lowest_mixture_of_other_formulas": [{"formula": "MnPd5Au2", "space_group": "Pbam", "share_of_atoms": 0.667, "formation_energy_eV_per_atom": -0.249, "structure_is_by_analogy": true}, {"formula": "MnPd9Au2", "space_group": "P4/mmm", "share_of_atoms": 0.333, "formation_energy_eV_per_atom": -0.168, "structure_is_from": "Alexandria"}], "energy_above_that_mixture_meV_per_atom": 18}, "notes_on_the_results": {"notes": ["Another structure of this formula, one from OQMD in space group C2/m, lies 15 meV per atom below the crystal. That structure has a formation energy of −0.219 eV per atom and 15.5 Å³ per atom, and is listed with 9 atoms in its primitive cell. On its own mesh of k-points, that structure's gap is zero in r²SCAN."]}, "run_times": {"relaxation_and_ground_state": ["The learned potential PET-OMat, first guess at the structure, which DFT may not use (9 atoms): 7 s on 4 vCPUs (AMD EPYC).", "r²SCAN single point (9 atoms, 75 k-points, spin-polarised): 27 s on 4 vCPUs (Intel Xeon).", "r²SCAN single point, 13 runs (spin-polarised): from 14 s (9 atoms, 320 k-points, light settings) to 94 s (18 atoms, 192 k-points, light settings) on 16 vCPUs, summing to 8.1 min.", "r²SCAN relaxation, 3 runs (spin-polarised): from 34 s (9 atoms, 320 k-points, 5 steps) to 50 s (18 atoms, 300 k-points, 4 steps) on 16 vCPUs, summing to 2.2 min.", "r²SCAN single point with band energies, 2 runs (18 atoms, 300 k-points, bands at 194 k-points, spin-polarised): 89 s to 2.1 min each on 16 vCPUs.", "r²SCAN single point with density of states (18 atoms, 72 k-points, 576-point k-mesh for the density of states, spin-polarised): 40 s on 16 vCPUs (AMD EPYC).", "r²SCAN+SOC single point with density of states (18 atoms, 72 k-points, 576-point k-mesh for the density of states): 6.9 min on 16 vCPUs (Intel Xeon).", "Together these used 5.8 vCPU-hours."]}}